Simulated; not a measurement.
{"formula": "Ge2OBr2", "space_group": "C2/m", "property": "refractive index and optical absorption", "method": {"name": "r²SCAN+rVV10 by independent particles, moved to HSE06's gap, without excitons, local fields, phonons or spin–orbit coupling", "program": "dft", "known_error": "In our tests on 54 crystals with direct gaps over 1.2 eV, it missed the refractive index measured below the gap by 3% on average, while Abbe numbers were about a quarter too high, and absorption near the edge was often only half the measured."}, "notes": ["Local fields would lower the index and the absorption most for light polarised perpendicular to its chains.", "The onsets share the error of HSE06's gap. In our tests on 31 oxides and halides of Zn, Cd, Ga, In, Ge, Sn or Sb, HSE06's gap was nearly always narrower than the measured one, by 0.55 eV on average.", "The remaining notes are on the crystal's structure and ground state.", "The gap in r²SCAN+rVV10 is typically 20 to 30% too narrow, by our tests."], "caution": "The crystal's structure or ground state is in some doubt; see the notes after the results.", "values": {"refractive_index_at_long_wavelengths": 2.15, "electronic_permittivity": 4.64, "refractive_index_at_589_nm": 2.28, "refractive_index_at_589_nm_by_polarisation": {"at 52° from a": 1.98, "along b": 2.21, "at 31° from c": 2.61}, "birefringence_at_long_wavelengths": 0.494, "birefringence_at_589_nm": 0.632, "abbe_number": 12, "onset_of_direct_absorption_at_1_per_μm_eV": 3.48, "onset_above_band_gap_eV": 0.09, "onset_of_direct_absorption_at_10_per_μm_eV": 3.57, "direct_absorption_at_589_nm_per_μm": 0, "efficiency_of_an_ideal_solar_cell_0.5_μm_thick_by_direct_absorption_percent": 1.4}, "structure": {"cell": {"a": 10.388, "b": 9.72, "c": 5.802, "beta": 110.25}, "sites": [["Ge", "4g", 0, 0.1535, 0], ["Ge", "4i", 0.2623, 0, 0.4764], ["O", "4i", 0.1001, 0, 0.1905], ["Br", "8j", 0.1779, 0.1818, 0.7064]], "relaxed_in": "r²SCAN+rVV10", "starting_structure": "a guess, made by putting other elements into a structure that a learned potential had relaxed, and scaling its cell"}, "ground_state": {"method": "r²SCAN+rVV10", "program": "dft", "energy_above_hull_meV_per_atom": 112, "magnetic_order": "none"}, "notes_on_the_results": {"notes": ["Every transition is moved up by 0.59 eV, which makes the least direct gap 3.46 eV, as in HSE06. The band gap in HSE06 is 3.39 eV, and without phonons nothing is absorbed between the two.", "The transition across r²SCAN+rVV10's least direct gap, at Γ, is forbidden or nearly so: its Kane energy 2|p|²/m is under 0.01 eV. The first transition at that point whose mean Kane energy is 1 eV or more lies 0.14 eV higher.", "Some polarisation reaches 1 per μm at 3.46 eV, and at 3.87 eV all of them do, a spread of 0.40 eV. The first polarisation lies at 29° from a and the last at 51° from c, 88° apart.", "Up to 10 eV, the mean ε₂, smoothed by 0.1 eV, has peaks of 5.8 at 4.4 eV and 6.2 at 5.5 eV.", "The remaining notes are on the crystal's structure and ground state.", "Started from a learned potential's guess instead, DFT relaxes the crystal into another form, with space group C2/m and 28.46 Å³ per atom, which is 6 meV per atom lower, and which the energy above the hull doesn't count."]}, "run_times": {"this_property": ["HSE06 single point with band energies (10 atoms, 36 k-points, bands at 10 k-points): 34 s on 16 vCPUs (Intel Xeon).", "r²SCAN+rVV10 single point with independent-particle optics (10 atoms, 60 k-points, 30-point k-mesh for the optics, 98 bands, k·p interpolation between the k-points): 73 s on 4 vCPUs (Intel Xeon).", "r²SCAN+rVV10 single point with independent-particle optics (10 atoms, 60 k-points, 1 k-point for the optics, 22 empty bands): 25 s on 4 vCPUs (Intel Xeon).", "Together these used 16 vCPU-minutes."]}}